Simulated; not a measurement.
{"formula": "EuGdSe2", "space_group": "R-3m", "property": "Mössbauer parameters", "of": {"nucleus": "155Gd"}, "method": {"name": "r²SCAN+rVV10", "program": "dft", "known_error": "In our tests its isomer shifts missed 17 measured ones by 0.02 mm/s on average, of a range of 0.7."}, "notes": ["The parameters are for atoms at rest. Velocities are for the γ ray of 86.5 keV. The coupling is eQVzz, for the ground level's tabulated quadrupole moment Q of +1270 mb (Stone, IAEA, INDC(NDS)-0833, 2021).", "The isomer shift is against a source in SmPd₃, from the density at the nucleus by a straight line that is fitted to the measured shifts of 17 sites. Thirteen of those sites are in closely related silicides, and none is in an oxide. In our tests on three metals, Vzz was 0.4 to 1.6 times the measured one.", "Spin–orbit coupling is left out, which can move the gradients at and beside Eu and Gd. In our tests it moved some heavy elements' by next to nothing, and Bi's in Bi₂Se₃ by over half.", "The gradients are those of the magnetic state, whose order, uneven filling of the orbitals or slight distortion can give a site a gradient or an asymmetry that the structure's symmetry forbids.", "The remaining notes are on the crystal's structure and ground state.", "r²SCAN puts Eu's filled 4f levels too high, which narrows the gap of a compound of divalent Eu or closes it, and its volume can be 5% too small."], "caution": "The crystal's structure or ground state is in some doubt; see the notes after the results.", "values": {"sites": {"Gd": {"isomer_shift_mm_per_s": 0.67, "quadrupole_coupling_mm_per_s": -0.14, "Vzz_1e21_V_per_m2": -0.31, "asymmetry": 0, "Vzz_axis": "along c"}}}, "structure": {"cell": {"a": 4.159, "c": 20.696}, "sites": [["Eu", "3a", 0, 0, 0], ["Gd", "3b", 0, 0, 0.5], ["Se", "6c", 0, 0, 0.2467]], "relaxed_in": "r²SCAN+rVV10", "starting_structure": "a guess, made by putting other elements into another crystal's structure, and relaxing or resizing it with learned potentials"}, "ground_state": {"method": "r²SCAN+rVV10", "program": "dft", "energy_above_hull_meV_per_atom": 1, "magnetic_order": "ferrimagnetic", "kind_of_order_is_decided_in_this_method": false}, "notes_on_the_results": {"notes": ["No hyperfine field is given, since in our tests at Eu and Gd its contact part was 3 to 8 times the whole measured field.", "The remaining notes are on the crystal's structure and ground state.", "The magnetic order is undecided, since the lowest states are too close to rank with confidence.", "r²SCAN+rVV10 can choose the wrong magnetic order in a metal."]}, "run_times": {"this_property": ["r²SCAN+rVV10 single point with electric field gradients, with its SCF unconverged (4 atoms, 10,976 k-points, spin-polarised): 12 min on 16 vCPUs (Intel Xeon).", "r²SCAN+rVV10 single point with electric field gradients, 2 runs (4 atoms, spin-polarised): 2.1 min (4,000 k-points) and 7.0 min (10,976 k-points) on 16 vCPUs (Intel Xeon).", "Together these used 5.6 vCPU-hours."]}}